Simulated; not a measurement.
{"formula": "C4H8Cl3MnN", "space_group": "Cmc2_1", "property": "dielectric response", "method": {"name": "r²SCAN+rVV10 finite displacements for the vibrations and the Born charges, by forces and Berry phases, and HSE06 perturbation theory for the electronic permittivity, at 0 K, in its magnetic order", "program": "dft", "known_error": "In our tests of this method on magnetic insulators in which HSE06 gave a value, most of them with a U, the electronic permittivity was typically 5% from the measured one (12 crystals, whose mean errors reached 10%), and the static one typically 7% (15, many measured at room temperature, whose mean errors reached 21%), but no tested crystal was molecular or hydrogen-bonded or was made of layers or chains."}, "notes": ["Harmonic stretches of bonds to H lie several per cent above the real ones.", "The indices and the reflectance, at normal incidence, hold well below the gap and above the vibrations, and the polarisability is by Clausius and Mossotti's relation. A single permittivity is a mean over directions, and the single index and the reflectance follow from the mean electronic permittivity. The principal indices are listed lowest first, and the birefringence is their spread.", "Tensors have x along a and y in the plane of a and b, and a Born tensor is that of the atom at its site's listed position, with a row for each direction of the field. An element's sites are numbered in the structure's order.", "The listed frequencies are harmonic, at Γ and transverse, with each degenerate set given once, and a negative one is imaginary. Stability away from Γ wasn't calculated.", "The remaining notes are on the crystal's structure and ground state.", "Without a U, the gap in r²SCAN+rVV10 of a compound with moments on an open d shell can be several times too narrow.", "r²SCAN+rVV10 can choose the wrong magnetic order, or give one to a crystal that really has none."], "caution": "Some of these results are doubtful; see the notes after them.", "values": {"static_permittivity": null, "electronic_permittivity": 2.77, "ionic_permittivity": null, "refractive_index": 1.66, "principal_refractive_indices": [1.611, 1.646, 1.732], "birefringence": 0.122, "reflectance_below_the_gap": 0.062, "electronic_polarisability_Å3_per_formula_unit": 17.6, "static_permittivity_tensor": null, "electronic_permittivity_tensor": [[2.59, 0, 0], [0, 2.71, 0], [0, 0, 3.0]], "born_charges_e": [{"site": "N", "mean": -0.59, "tensor": [[-0.42, 0, 0], [0, -0.65, -0.08], [0, -0.15, -0.71]]}, {"site": "H1", "mean": 0.15, "tensor": [[0.22, 0, 0], [0, 0.18, 0.01], [0, -0.01, 0.06]]}, {"site": "H2", "mean": 0.17, "tensor": [[0.23, 0, 0], [0, 0.14, -0.03], [0, 0, 0.15]]}, {"site": "H3", "mean": 0.11, "tensor": [[0.11, -0.01, 0.03], [0, 0.03, -0.09], [0, -0.01, 0.18]]}, {"site": "H4", "mean": 0.46, "tensor": [[0.56, -0.2, -0.19], [-0.23, 0.32, 0.16], [-0.18, 0.13, 0.5]]}, {"site": "H5", "mean": 0.07, "tensor": [[0.07, -0.01, 0.03], [0, 0.13, 0.02], [0.07, -0.06, 0.01]]}, {"site": "Mn", "mean": 2.21, "tensor": [[1.95, 0, 0], [0, 1.79, 0.04], [0, 0.06, 2.89]]}, {"site": "C1", "mean": 0.23, "tensor": [[0.2, 0, 0], [0, 0.08, 0.14], [0, 0.19, 0.4]]}, {"site": "C2", "mean": 0.29, "tensor": [[0.24, 0, 0], [0, 0.52, -0.13], [0, -0.1, 0.12]]}, {"site": "C3", "mean": -0.11, "tensor": [[-0.33, 0, 0], [0, 0.13, -0.08], [0, -0.11, -0.13]]}, {"site": "C4", "mean": -0.11, "tensor": [[-0.33, 0, 0], [0, -0.12, 0.07], [0, 0.07, 0.13]]}, {"site": "Cl1", "mean": -1.15, "tensor": [[-0.8, 0, 0], [0, -1.33, 0.01], [0, -0.06, -1.31]]}, {"site": "Cl2", "mean": -1.19, "tensor": [[-1.23, 0.3, -0.09], [0.27, -0.85, 0.05], [-0.06, 0.08, -1.49]]}], "infrared_active_frequencies_cm-1": [-82, 50, 54, 61, 80, 84, 88, 90, 103, 108, 115, 119, 123, 124, 138, 141, 154, 158, 172, 183, 188, 221, 225, 238, 261, 274, 379, 667, 725, 725, 798, 798, 811, 889, 890, 921, 924, 960, 984, 1004, 1005, 1027, 1028, 1058, 1117, 1117, 1175, 1263, 1291, 1305, 1320, 1327, 1328, 1367, 1371, 1397, 1400, 1470, 1471, 1487, 1491, 1619, 1620, 1672, 1673, 3038, 3038, 3085, 3085, 3086, 3135, 3193, 3193, 3227, 3228, 3347, 3350, 3380], "permittivity_that_each_adds": null, "other_optical_frequencies_cm-1": [-84, 18, 54, 90, 101, 105, 131, 191, 201, 384, 680, 809, 952, 987, 1058, 1178, 1264, 1322, 3085, 3135, 3375], "highest_polar_longitudinal_frequency_cm-1": 3390}, "structure": {"cell": {"a": 7.175, "b": 17.257, "c": 6.404}, "sites": [["N", "4a", 0, 0.1222, -0.0084], ["H", "4a", 0, 0.2449, 0.4052], ["H", "4a", 0, 0.3175, 0.0511], ["H", "8b", 0.1232, 0.1039, 0.2892], ["H", "8b", 0.1139, 0.0912, 0.9432], ["H", "8b", 0.1237, 0.2065, 0.7907], ["Mn", "4a", 0, 0.4981, 0.8763], ["C", "4a", 0, 0.1321, 0.2258], ["C", "4a", 0, 0.2015, 0.8894], ["C", "4a", 0, 0.2178, 0.2527], ["C", "4a", 0, 0.2553, 0.0715], ["Cl", "4a", 0, 0.3841, 0.6212], ["Cl", "8b", 0.2398, 0.4479, 0.1317]], "relaxed_in": "r²SCAN+rVV10", "starting_structure": "a measured one from the Crystallography Open Database"}, "ground_state": {"method": "r²SCAN+rVV10", "program": "dft", "energy_above_hull_meV_per_atom": 133, "magnetic_order": "antiferromagnetic"}, "notes_on_the_results": {"notes": ["Those differ slightly, which adds to the error of any difference between the runs, and can by itself fail a check.", "Perturbation theory here doesn't take r²SCAN with spin, so the electronic permittivity is HSE06's, on the same structure. The field's k-mesh was a little too coarse. So HSE06's response is corrected by half of the change that PBEsol+U shows from that mesh to a converged one, since HSE06's electronic permittivity changed by about that share in our tests. Uncorrected, the mean electronic permittivity is 2.76.", "The static permittivity is too unsure to count as a result. A vibration at Γ is imaginary, at 84i cm⁻¹, so in r²SCAN+rVV10 the crystal would distort, unless zero-point motion or heat holds it. The ions' response holds only at a minimum. Moving the atoms along the vibration at 84i cm⁻¹ would lower the space group to P2_1. From the electrons and the real vibrations alone, the static permittivity would be 4.84 along a, 4.29 along b and 6.44 along c, with a mean of 5.19. That leaves out a polar vibration that came out imaginary or at zero, so a real crystal's value may be far higher for a field along that vibration's dipole.", "The lowest optical vibration's kinetic energy is 40% H, 21% Cl, 19% N and 19% C, and the highest one's 91% H.", "By site, the lowest vibration's kinetic energy is 21% H4, 19% N, 18% Cl1, 17% H3 and 15% C1.", "For comparison, the crystal was relaxed again and calculated wholly in PBEsol, with a U of 3.9 eV on Mn, without dispersion forces. Its volume there is 5.0% larger. Its gap on the k-mesh is then 4.34 eV. That gives a mean electronic permittivity of 2.85 and no firm static one, with the lowest vibration at 16i cm⁻¹. That relaxation, and any run in PBEsol with phonons or Berry phases, count in this record's times, but not in its values."]}, "run_times": {"this_property": ["r²SCAN+rVV10 finite-difference Γ-point phonons with their ground state (34 atoms, 24 k-points, spin-polarised): 16 min on 16 vCPUs (AMD EPYC).", "r²SCAN+rVV10 single point with Berry-phase polarisation, 61 runs (34 atoms, 4×4×4 k-mesh, spin-polarised): 12 to 29 s each on 16 vCPUs, summing to 21 min.", "HSE06 single point (34 atoms, 8 k-points, spin-polarised): 33 s on 16 vCPUs (AMD EPYC).", "HSE06 DFPT permittivity and Born charges with their ground state (34 atoms, 8 k-points, spin-polarised): 13 min on 32 vCPUs (AMD EPYC).", "PBEsol+U single point (34 atoms, 24 k-points, spin-polarised): 15 s on 4 vCPUs (AMD EPYC).", "PBEsol+U single point (34 atoms, 120 k-points, spin-polarised): 22 s on 16 vCPUs (AMD EPYC).", "PBEsol+U single point with band energies, 4 runs (34 atoms, spin-polarised): from 28 s (120 k-points, bands at 6 k-points) to 44 s (90 k-points, bands at 64 k-points) on 16 vCPUs (AMD EPYC), summing to 2.2 min.", "PBEsol+U DFPT permittivity and Born charges with their ground state (34 atoms, 8 k-points, spin-polarised): 53 s on 16 vCPUs (AMD EPYC).", "PBEsol+U DFPT permittivity and Born charges with their ground state (34 atoms, 24 k-points, further k-points of its own for the field's response, spin-polarised): 44 s on 16 vCPUs (Intel Xeon).", "PBEsol+U relaxation, 2 runs (34 atoms, spin-polarised): 27 s (90 k-points, 2 steps) and 36 s (24 k-points, 12 steps) on 16 vCPUs (AMD EPYC).", "PBEsol+U DFPT Γ-point phonons, permittivity and Born charges with their ground state (34 atoms, 24 k-points, further k-points of its own for the field's response, spin-polarised): 2.0 min on 16 vCPUs (AMD EPYC).", "Together these used 19 vCPU-hours."]}}